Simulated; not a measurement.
{"formula": "ScAu3", "space_group": "Pmmn", "property": "band gap", "method": {"name": "HSE06, without phonons or spin–orbit coupling", "program": "dft", "known_error": "In our tests HSE06 closed several narrow gaps, of up to 0.3 eV, and an optical one of 0.75 eV. A zero can also be false where the real crystal has a lower symmetry."}, "caution": "The crystal's structure or ground state is in some doubt; see the notes after the results.", "structure": {"origin_choice": 2, "cell": {"a": 4.854, "b": 5.893, "c": 5.017}, "sites": [["Sc", "2a", 0.25, 0.25, 0.1545], ["Au", "2b", 0.25, 0.75, 0.1563], ["Au", "4e", 0.25, 0.502, 0.6619]], "relaxed_in": "r²SCAN", "starting_structure": "a calculated one from the Materials Cloud three-dimensional crystals database, as copied in the data set Massive Atomic Diversity"}, "values": {"band_gap_eV": 0.0, "band_gap_with_spin_orbit_eV": null}, "ground_state": {"method": "r²SCAN", "program": "dft", "energy_above_hull_meV_per_atom": 10, "band_gap_eV": 0.0, "band_gap_with_spin_orbit_eV": 0.0, "magnetic_order": "none"}, "notes_on_the_results": {"notes": ["HSE06 with spin–orbit coupling wasn't run, since so plain a metal would have no gap with it either.", "The remaining notes are on the crystal's structure and ground state.", "Learned potentials relaxed some other structures of this formula and put them higher, and DFT didn't calculate them, so one may still be lower."]}, "run_times": {"this_property": ["HSE06 single point with band energies (8 atoms, 108 k-points, bands at 6 k-points): 99 s on 16 vCPUs (Intel Xeon)."]}}